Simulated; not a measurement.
{"title": "The residual resistivity of amorphous Mo60Si15N25", "composition, at.%": {"Mo": 60.0, "Si": 15.0, "N": 25.0}, "series": ["The residual resistivity of amorphous Mo–Si–N with Mo:Si about 4:1", "The residual resistivity of amorphous Mo–Si–N with about 25 at.% N"], "method": "The Kubo–Greenwood formula, summed by our own script on the levels and velocities of plane-wave PAW DFT in VASP 6.6.1, in r²SCAN, PBEsol and LDA, all on structures that PBEsol relaxed at 520 eV on 2×2×2 k-points. Each method has one self-consistent run on each cell, on 8 other inequivalent k-points, at 400 eV, with a Gaussian smearing of 0.1 eV and the PBE PAW datasets N, Si and Mo. The runs have no spin, and no moments were tried. A periodic cell conducts perfectly by itself, so each one's conductivity, as a mean over directions, was summed with an added scattering rate η of 0.1 to 0.5 eV (a Lorentzian's half width), and fitted to 1/(ρ + aη) + cη. The result is the cells' mean ρ, and the extrapolation is our own. The atoms are at rest, so it leaves out phonons, as well as grain boundaries, surfaces, spin–orbit coupling and localisation beyond the cell.", "structures found by": "Three glasses of 140 atoms in a cube were quenched on the learned potential PET-MAD-XS, which has no spin, with every mass set to 40 u. Each random packing was held at 4200 K for 4 ps, cooled to 1260 K at a fixed volume, in 20 ps, and then further at zero pressure. The learned potential PET-MAD relaxed its atoms, and PBEsol then relaxed those and its volume. That is a far faster quench than any real one, and a deposited film may be less dense, differently ordered, partly crystalline or of several phases.", "our tests": "We haven't tested the size of the glass's cell, or the speed of its quench.", "lab check": "This method missed its lab check on glasses. r²SCAN (or PBEsol, for one with moments) was off by a factor of 1.5 on average, where our limit for passing is 1.35, against the measured resistivities of 14 amorphous alloys of transition metals with Si, Al or N. It was too low for 12 of them, and sevenfold too low for the richest in Si. It also put two of Ti with Si in the wrong order, among three pairs that differ only in composition. All were of two elements, only one had N, and none had Cu, Ru, Rh, Ir, B, C, O or two transition metals.", "doubts": ["Some of these results are doubtful; see the notes after them."], "results": {"r²SCAN": {"the residual resistivity, in µΩ·cm": 170, "the same from each cell alone, µΩ·cm": [174, 171, 163], "the same from η of 0.2 to 0.6 eV, µΩ·cm": 168, "states at the Fermi level, per eV and atom": 0.53}, "PBEsol": {"the residual resistivity, in µΩ·cm": 163, "the same from each cell alone, µΩ·cm": [165, 165, 159], "the same from η of 0.2 to 0.6 eV, µΩ·cm": 161, "states at the Fermi level, per eV and atom": 0.57}, "LDA": {"the residual resistivity, in µΩ·cm": 162, "the same from each cell alone, µΩ·cm": [164, 164, 158], "the same from η of 0.2 to 0.6 eV, µΩ·cm": 160, "states at the Fermi level, per eV and atom": 0.58}}, "the methods' range, as % of their mean": 5, "each element's rough share of the states at the Fermi level within the atoms' spheres, in r²SCAN, %": {"Mo": 94, "Si": 2, "N": 4}, "the relaxed cells, in PBEsol": {"density, g/cm³": 8.4, "shortest and typical distance from an atom of the first element to the nearest of the second, Å": {"Si–Si": [2.27, 2.63], "Si–N": [1.76, 2.99], "Si–Mo": [2.37, 2.48], "N–N": [2.36, 2.74], "N–Mo": [1.93, 2.02], "Mo–Mo": [2.42, 2.67]}}, "the first cell": {"vectors, Å": [[12.182, 0.0, 0.0], [0.0, 12.182, 0.0], [0.0, 0.0, 12.182]], "atoms, Å": [["N", 2.17, 12.16, 10.63], ["N", 0.35, 8.14, 5.28], ["N", 7.42, 1.13, 4.92], ["N", 4.71, 7.48, 10.52], ["N", 3.61, 2.32, 4.22], ["N", 1.08, 9.85, 3.14], ["N", 1.2, 10.68, 6.73], ["N", 2.84, 2.16, 0.71], ["N", 8.29, 0.07, 9.64], ["N", 1.54, 3.6, 5.63], ["N", 2.99, 6.52, 7.34], ["N", 5.26, 6.36, 6.03], ["N", 0.36, 2.82, 10.97], ["N", 7.7, 7.97, 8.0], ["N", 8.76, 7.04, 5.43], ["N", 4.63, 2.34, 9.81], ["N", 4.4, 9.18, 5.32], ["N", 11.4, 10.41, 10.34], ["N", 7.2, 10.32, 3.89], ["N", 10.62, 7.76, 7.76], ["N", 11.88, 4.88, 7.46], ["N", 1.51, 7.27, 9.99], ["N", 7.52, 1.5, 7.35], ["N", 9.83, 11.45, 3.44], ["N", 4.54, 3.78, 1.74], ["N", 3.22, 5.97, 4.43], ["N", 2.11, 10.66, 0.61], ["N", 6.55, 5.24, 8.07], ["N", 3.64, 6.05, 0.84], ["N", 7.32, 6.01, 2.09], ["N", 5.09, 3.1, 6.92], ["N", 2.81, 10.16, 8.61], ["N", 0.99, 1.67, 2.48], ["N", 2.47, 1.55, 8.08], ["N", 4.33, 8.36, 2.45], ["Si", 5.19, 11.93, 6.38], ["Si", 10.05, 2.89, 3.94], ["Si", 6.58, 4.54, 4.4], ["Si", 8.03, 4.62, 9.23], ["Si", 10.62, 10.01, 4.93], ["Si", 4.87, 10.94, 10.96], ["Si", 0.8, 5.84, 1.79], ["Si", 11.39, 0.97, 5.38], ["Si", 8.37, 8.38, 10.79], ["Si", 10.85, 8.46, 1.32], ["Si", 4.15, 11.43, 2.52], ["Si", 2.5, 4.46, 10.97], ["Si", 9.57, 4.54, 0.17], ["Si", 6.64, 9.47, 8.11], ["Si", 10.7, 0.37, 0.34], ["Si", 6.83, 1.74, 1.1], ["Si", 11.08, 1.74, 8.06], ["Si", 10.38, 5.01, 10.15], ["Si", 11.13, 5.28, 4.02], ["Si", 7.75, 10.12, 0.64], ["Si", 10.74, 6.16, 1.54], ["Mo", 8.36, 2.06, 9.06], ["Mo", 3.18, 2.63, 6.4], ["Mo", 5.6, 4.11, 9.57], ["Mo", 4.54, 5.04, 7.35], ["Mo", 5.89, 1.03, 10.63], ["Mo", 8.34, 7.63, 1.21], ["Mo", 3.22, 0.26, 0.18], ["Mo", 2.03, 6.7, 11.92], ["Mo", 1.2, 0.49, 6.96], ["Mo", 9.02, 4.96, 5.43], ["Mo", 10.58, 11.45, 7.05], ["Mo", 10.53, 7.17, 11.37], ["Mo", 10.36, 12.12, 9.75], ["Mo", 8.05, 11.58, 7.72], ["Mo", 3.25, 12.06, 8.99], ["Mo", 3.31, 0.26, 4.62], ["Mo", 10.1, 9.41, 9.06], ["Mo", 11.41, 10.42, 2.55], ["Mo", 8.35, 0.65, 11.58], ["Mo", 4.17, 4.3, 3.68], ["Mo", 10.54, 2.52, 10.87], ["Mo", 5.96, 8.51, 11.82], ["Mo", 9.02, 4.96, 2.66], ["Mo", 12.0, 3.5, 2.45], ["Mo", 10.0, 10.17, 11.91], ["Mo", 1.72, 4.98, 7.12], ["Mo", 6.32, 9.81, 5.64], ["Mo", 3.0, 9.48, 3.66], ["Mo", 0.64, 1.83, 0.52], ["Mo", 7.58, 3.31, 11.42], ["Mo", 11.66, 3.48, 5.82], ["Mo", 0.06, 4.73, 11.84], ["Mo", 7.13, 3.63, 6.91], ["Mo", 8.47, 11.48, 5.02], ["Mo", 2.04, 8.34, 8.31], ["Mo", 0.71, 11.14, 4.83], ["Mo", 9.94, 7.54, 3.84], ["Mo", 5.94, 11.68, 0.86], ["Mo", 1.63, 11.81, 2.31], ["Mo", 6.47, 4.21, 1.51], ["Mo", 2.59, 4.21, 1.3], ["Mo", 7.65, 5.96, 11.36], ["Mo", 3.05, 3.24, 9.01], ["Mo", 6.25, 6.97, 9.25], ["Mo", 2.14, 7.38, 5.62], ["Mo", 5.56, 6.86, 1.6], ["Mo", 9.0, 8.89, 6.51], ["Mo", 11.64, 6.48, 6.17], ["Mo", 0.36, 7.72, 3.34], ["Mo", 9.52, 2.4, 1.38], ["Mo", 0.27, 8.67, 10.81], ["Mo", 7.67, 2.44, 3.45], ["Mo", 4.56, 1.83, 2.32], ["Mo", 0.38, 3.94, 9.23], ["Mo", 11.38, 0.76, 2.88], ["Mo", 1.37, 1.98, 4.39], ["Mo", 8.61, 0.07, 2.05], ["Mo", 4.5, 7.97, 7.06], ["Mo", 6.05, 9.4, 2.5], ["Mo", 3.2, 10.33, 6.48], ["Mo", 3.83, 9.57, 0.83], ["Mo", 6.21, 12.11, 3.72], ["Mo", 4.49, 9.18, 9.43], ["Mo", 0.58, 10.79, 8.82], ["Mo", 7.12, 6.68, 6.55], ["Mo", 4.75, 7.36, 4.41], ["Mo", 1.41, 5.0, 4.17], ["Mo", 0.99, 1.34, 9.61], ["Mo", 4.5, 2.92, 11.88], ["Mo", 3.39, 6.28, 9.39], ["Mo", 5.07, 5.66, 11.5], ["Mo", 7.39, 7.13, 3.8], ["Mo", 12.01, 6.58, 8.9], ["Mo", 5.5, 2.16, 5.11], ["Mo", 8.84, 9.58, 2.92], ["Mo", 0.61, 11.38, 11.66], ["Mo", 5.64, 1.51, 8.03], ["Mo", 10.01, 4.08, 7.84], ["Mo", 1.22, 8.85, 1.04], ["Mo", 9.08, 1.78, 6.09], ["Mo", 12.0, 9.06, 6.96], ["Mo", 9.13, 6.82, 8.88], ["Mo", 2.94, 6.81, 2.56], ["Mo", 7.31, 10.59, 10.31]]}, "notes_on_the_results": {"doubts": ["Its Si atoms have on average 0.1 N within 2.2 Å. So fast a quench keeps much of the melt's chemical order, and a real film may have more such bonds, and another resistivity."]}, "run_times": ["melting and quenching, on the learned potential PET-MAD-XS, 3 runs (140 atoms): 1,349 to 1,499 s each on 4 vCPUs (AMD EPYC).", "relaxations with the learned potential PET-MAD, and not DFT, 3 runs (140 atoms): 31 to 51 s each on 4 vCPUs (AMD EPYC).", "PBEsol relaxation, in VASP, 4 runs (140 atoms): 759 to 3,073 s each on 32 vCPUs (AMD EPYC, Intel Xeon).", "r²SCAN single point with optical matrix elements, in VASP, 3 runs (140 atoms): 709 to 946 s each on 32 vCPUs (Intel Xeon).", "PBEsol single point with optical matrix elements, in VASP, 3 runs (140 atoms): 593 to 852 s each on 32 vCPUs (AMD EPYC, Intel Xeon).", "LDA single point with optical matrix elements, in VASP, 3 runs (140 atoms): 904 to 1,026 s each on 32 vCPUs (AMD EPYC, Intel Xeon)."]}